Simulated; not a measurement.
{"material": "amorphous SiO₂/largely crystalline HfO₂ with an oxide layer of 75% Ta and 25% Dy", "family": "dipole layers between amorphous silica and largely crystalline hafnia", "design": {"dopant": "Dy", "codopant": "Ta", "share": 75}, "added_cations_1e14_per_cm2": {"Dy": 1.81, "Ta": 5.44}, "method": "Learned potentials made this structure. NEP89 quenched the two films, and PET-MAD relaxed them, and then, with every mass set to 25 u, melted the middle of the stack at 5000 K, held it at 3200 K for 4.5 ps, cooled it to 1400 K in 9 ps and then to 100 K, and relaxed it. r²SCAN in our DFT code at 500 eV (PAW, Γ point, dipole correction) then relaxed it for up to 12 steps, towards 0.12 eV/Å. Atoms tagged 0 stayed where the potentials put them, and those tagged 2 moved as one body. The undoped stacks' and crystalline oxides' values were calculated beforehand in our DFT code, with the same PAW files. A threshold shift is the vacuum step of a blank, which is the same stack with a layer of HfO₂, less this stack's. The learned potential is poor for open 4f shells, so it melted Y in place of Dy, and only the DFT relaxation tells the two apart. There Dy is trivalent, with its 4f electrons held in the core, so their levels are left out of the gap.", "check_against_measurements": "This method missed its check: for six elements, differences between mean shifts were 0.32 V off, where 0.25 was allowed and predicting no change gives 0.44. That supports a large change's direction, and not its size. The other quantities are unchecked. Measured with Dy alone, in other stacks: about −0.25 V from a 1 nm cap, of which an unknown share reached the interface (Van Elshocht et al., Journal of Vacuum Science and Technology B 27, 209, 2009).", "limits": "There is no silicon channel, gate metal or fixed charge, and the layer was put at the interface by hand. The potentials have no explicit long-range electrostatics. PET-MAD's energies favour large dipoles more than r²SCAN's do, so it probably exaggerates differences between layers. The slab's free faces can set its gap. The melt's height is fixed by an assumed volume for each oxide, which the added thickness mostly repeats.", "note": "This is one small glass. Its step scatters from glass to glass by 0.6 to 1.2 V, depending on the layer, so only the mean of many is a prediction. A state's shares are as our DFT code divides it among the atoms, and another division would give other shares.", "caution": "Some of these results are doubtful; see the notes after them.", "zero_of_the_shifts": "The blank only adds HfO₂ to HfO₂, which should shift nothing, yet its vacuum step lies 0.26 ± 0.05 V from that of the stack with no layer, for an unknown cause. So the zero of these shifts is unsure by about that much, and those from the blank were mostly more negative than the measured ones. This layer's mean shift is negative from the blank and positive from the stack with no layer, so the calculation doesn't show which way it moves a threshold.", "threshold_shift_of_all_cells_V": {"mean": -0.129, "standard_error": 0.079, "cells": 127, "mean_from_the_stack_with_no_layer": 0.136}, "r2SCAN": {"vacuum_step_hafnia_less_silica_eV": -1.144, "slab_gap_eV": 3.76, "highest_filled_state_shares": {"O": 0.93, "Si": 0.01, "Hf": 0.03, "Ta": 0.01, "Dy": 0.02}, "lowest_empty_state_shares": {"O": 0.39, "Si": 0.0, "Hf": 0.03, "Ta": 0.58, "Dy": 0.0}, "threshold_shift_V": -0.207, "largest_force_left_eV_per_angstrom": 1.373, "dopants": {"Dy": {"effective_coordination_number": 4.17, "oxygen_bond_angstrom": 2.202, "share_of_its_oxygens_on_Si": 0.33, "share_of_its_oxygens_on_Hf": 0.22}, "Ta": {"effective_coordination_number": 4.62, "oxygen_bond_angstrom": 1.93, "share_of_its_oxygens_on_Si": 0.0, "share_of_its_oxygens_on_Hf": 0.61}}, "Si_O_Si_bridges": 47, "oxygens_on_one_Si": 2, "O_O_bonds": 0}, "structure_from_the_learned_potentials": {"cell_angstrom": [10.5, 10.5, 30.0], "elements": "O O O O Si O O Si O Si O Si O O O O O Si Si O O Si Si Si O Si O O O Si O O O Si Si O O O Si O Si O O Si O Si O O Si O O O O O Si O O O O O O Si O Si Si O O O Si O O Si O O Hf O O O O O Hf O Hf Hf O O O Hf Hf O Hf Hf O O Hf Hf O O O O O O O O O Hf O O Hf Hf O O O O O O O Hf O O O Hf Hf Hf O Hf Hf O O O Hf O O O Hf O O O Hf O Hf O Hf O O Ta O O Ta O O O O O O O Dy O O O O O Ta Ta Ta Ta O O Dy O", "tags": "11101010110011101010101001111111010100000111000000000001100111001111000111221212221211212222211111112212122121221211212111211122221221122111212211111111111111111111111111", "positions_angstrom": [[2.59, 5.641, 11.693], [7.72, 8.362, 9.843], [9.771, 2.252, 12.216], [5.884, 2.443, 5.746], [0.72, 1.684, 11.767], [0.564, 1.267, 5.661], [7.209, 1.808, 12.225], [8.22, 1.629, 8.546], [8.74, 6.025, 9.672], [3.833, 5.169, 10.69], [4.979, 0.571, 7.512], [3.121, 4.092, 7.929], [6.647, 9.606, 11.947], [0.489, 9.234, 9.958], [1.024, 7.89, 12.216], [8.508, 2.124, 5.507], [9.193, 9.18, 11.917], [9.2, 8.319, 6.124], [1.486, 8.184, 9.235], [8.0, 7.351, 5.518], [5.652, 1.253, 9.857], [5.835, 0.018, 8.765], [7.778, 8.529, 11.466], [1.862, 1.843, 9.024], [3.276, 1.653, 5.878], [4.372, 7.768, 9.336], [8.479, 2.132, 10.014], [3.149, 4.954, 9.257], [9.64, 7.176, 14.816], [1.161, 6.412, 11.422], [8.097, 4.254, 11.591], [1.066, 6.731, 9.828], [7.012, 6.582, 7.795], [8.728, 5.712, 11.282], [3.934, 6.487, 6.416], [2.981, 8.456, 9.799], [9.583, 1.3, 7.743], [5.411, 6.386, 5.722], [4.66, 1.943, 6.696], [0.157, 7.94, 5.474], [6.974, 6.236, 6.193], [0.839, 0.082, 12.174], [3.171, 1.801, 9.974], [8.372, 2.64, 11.533], [1.915, 0.639, 7.932], [9.534, 1.0, 6.14], [1.792, 3.168, 8.061], [2.84, 7.321, 5.557], [8.152, 7.243, 8.755], [7.395, 0.229, 8.358], [2.162, 9.77, 5.671], [4.149, 7.168, 7.858], [7.429, 4.682, 5.875], [3.195, 5.057, 6.641], [1.643, 8.293, 6.054], [4.738, 1.188, 12.154], [4.752, 6.544, 10.397], [9.048, 9.944, 5.873], [7.467, 2.858, 7.788], [7.869, 6.949, 11.977], [4.586, 3.732, 11.038], [6.216, 0.591, 12.648], [4.41, 3.12, 7.785], [1.981, 0.748, 6.287], [4.544, 2.05, 10.782], [0.707, 1.82, 10.138], [5.377, 9.04, 9.199], [1.777, 2.335, 12.752], [7.337, 3.072, 6.18], [9.196, 7.953, 7.727], [1.437, 8.235, 7.651], [0.259, 9.223, 11.567], [5.434, 6.045, 15.562], [0.447, 0.582, 20.764], [2.214, 0.5, 24.098], [0.461, 6.899, 24.522], [4.011, 8.629, 20.882], [2.217, 9.747, 22.513], [5.052, 9.122, 15.781], [5.714, 9.754, 22.51], [9.213, 0.501, 24.096], [5.714, 7.227, 22.711], [9.213, 9.965, 20.458], [5.714, 0.504, 24.094], [3.945, 4.341, 17.433], [7.443, 0.684, 20.65], [5.714, 1.977, 22.704], [0.433, 1.987, 19.283], [7.465, 8.341, 22.994], [7.464, 4.459, 24.467], [5.714, 5.754, 24.099], [0.465, 3.087, 22.996], [3.965, 4.458, 24.47], [9.162, 3.41, 18.851], [5.709, 4.725, 20.311], [9.215, 4.79, 20.375], [7.433, 8.639, 20.852], [2.227, 8.472, 19.045], [7.704, 7.492, 17.046], [9.24, 6.136, 18.624], [0.464, 4.457, 24.467], [9.214, 7.222, 22.701], [2.142, 3.27, 18.945], [7.467, 6.901, 24.521], [5.704, 8.668, 18.924], [7.465, 3.091, 22.993], [2.214, 7.22, 22.708], [0.741, 9.931, 15.117], [3.963, 8.339, 22.998], [7.445, 7.425, 19.118], [7.464, 9.709, 24.469], [0.462, 9.706, 24.464], [0.434, 3.362, 20.834], [2.214, 1.97, 22.706], [0.408, 5.905, 20.651], [3.967, 0.595, 20.431], [3.962, 6.9, 24.526], [2.212, 4.736, 20.388], [9.215, 1.973, 22.706], [0.487, 2.475, 17.183], [4.075, 3.382, 20.672], [0.482, 7.37, 19.177], [3.963, 3.09, 22.995], [4.049, 7.411, 19.175], [10.446, 4.905, 16.582], [2.201, 9.953, 20.421], [2.214, 5.75, 24.099], [5.713, 4.505, 22.512], [3.963, 1.65, 24.522], [3.965, 9.708, 24.471], [3.788, 1.907, 18.829], [7.463, 1.651, 24.519], [9.212, 9.75, 22.511], [9.651, 2.564, 14.949], [5.71, 10.045, 20.411], [9.215, 4.499, 22.51], [0.464, 1.648, 24.525], [0.464, 8.588, 20.878], [1.86, 4.228, 17.097], [3.586, 7.26, 17.224], [9.214, 5.753, 24.093], [7.934, 4.806, 16.408], [0.465, 8.336, 22.993], [2.216, 4.499, 22.514], [2.043, 0.79, 18.87], [9.085, 6.397, 16.533], [6.233, 0.445, 14.212], [5.75, 6.123, 18.699], [5.688, 4.548, 16.814], [7.822, 1.979, 17.133], [2.507, 7.578, 14.717], [3.869, 1.409, 16.983], [5.78, 3.126, 15.769], [3.925, 5.899, 20.511], [9.181, 0.924, 18.981], [2.214, 3.63, 15.35], [5.794, 0.87, 16.192], [10.292, 5.631, 11.808], [0.366, 7.618, 16.978], [9.234, 8.599, 19.014], [6.255, 3.606, 18.615], [7.492, 5.889, 20.541], [0.76, 8.146, 15.204], [9.227, 3.186, 16.564], [7.529, 2.047, 19.187], [4.258, 7.541, 15.598], [1.881, 5.827, 18.65], [7.458, 3.303, 20.794], [1.292, 1.842, 14.768], [5.88, 1.039, 18.769]]}, "structure_after_r2SCAN": {"cell_angstrom": [10.5, 10.5, 30.0], "elements": "O O O O Si O O Si O Si O Si O O O O O Si Si O O Si Si Si O Si O O O Si O O O Si Si O O O Si O Si O O Si O Si O O Si O O O O O Si O O O O O O Si O Si Si O O O Si O O Si O O Hf O O O O O Hf O Hf Hf O O O Hf Hf O Hf Hf O O Hf Hf O O O O O O O O O Hf O O Hf Hf O O O O O O O Hf O O O Hf Hf Hf O Hf Hf O O O Hf O O O Hf O O O Hf O Hf O Hf O O Ta O O Ta O O O O O O O Dy O O O O O Ta Ta Ta Ta O O Dy O", "tags": "11101010110011101010101001111111010100000111000000000001100111001111000111221212221211212222211111112212122121221211212111211122221221122111212211111111111111111111111111", "positions_angstrom": [[2.615, 5.628, 11.677], [7.759, 8.358, 9.867], [9.904, 2.302, 12.262], [5.884, 2.443, 5.746], [0.854, 1.701, 11.792], [0.564, 1.267, 5.661], [7.307, 1.749, 12.331], [8.22, 1.629, 8.546], [8.721, 6.018, 9.685], [3.859, 5.172, 10.684], [4.979, 0.571, 7.512], [3.121, 4.092, 7.929], [6.706, 9.59, 11.953], [0.502, 9.243, 9.95], [1.101, 7.883, 12.099], [8.508, 2.124, 5.507], [9.262, 9.211, 11.934], [9.2, 8.319, 6.124], [1.493, 8.181, 9.232], [8.0, 7.351, 5.518], [5.682, 1.223, 9.913], [5.835, 0.018, 8.765], [7.864, 8.526, 11.478], [1.862, 1.843, 9.024], [3.276, 1.653, 5.878], [4.379, 7.768, 9.33], [8.476, 2.081, 10.048], [3.177, 4.946, 9.258], [12.222, 6.279, 14.644], [1.189, 6.403, 11.383], [8.144, 4.215, 11.606], [1.092, 6.702, 9.779], [7.012, 6.582, 7.795], [8.763, 5.686, 11.286], [3.934, 6.487, 6.416], [2.995, 8.459, 9.804], [9.583, 1.3, 7.743], [5.411, 6.386, 5.722], [4.66, 1.943, 6.696], [0.157, 7.94, 5.474], [6.974, 6.236, 6.193], [0.975, 0.079, 12.195], [3.238, 1.775, 9.859], [8.461, 2.6, 11.572], [1.915, 0.639, 7.932], [9.534, 1.0, 6.14], [1.792, 3.168, 8.061], [2.84, 7.321, 5.557], [8.152, 7.243, 8.755], [7.395, 0.229, 8.358], [2.162, 9.77, 5.671], [4.149, 7.168, 7.858], [7.429, 4.682, 5.875], [3.195, 5.057, 6.641], [1.643, 8.293, 6.054], [4.718, 1.15, 12.138], [4.776, 6.547, 10.393], [9.048, 9.944, 5.873], [7.467, 2.858, 7.788], [7.922, 6.942, 12.023], [4.633, 3.728, 11.023], [6.254, 0.546, 12.637], [4.41, 3.12, 7.785], [1.981, 0.748, 6.287], [4.528, 2.077, 10.736], [0.732, 1.781, 10.153], [5.398, 9.033, 9.201], [2.197, 2.281, 12.367], [7.337, 3.072, 6.18], [9.196, 7.953, 7.727], [1.437, 8.235, 7.651], [0.342, 9.23, 11.573], [7.885, 5.531, 15.308], [2.706, -0.233, 20.605], [4.487, -0.318, 23.946], [2.734, 6.081, 24.37], [6.274, 7.756, 20.698], [4.49, 8.929, 22.362], [7.607, 8.692, 15.146], [7.988, 8.936, 22.358], [11.486, -0.317, 23.944], [7.987, 6.409, 22.559], [11.466, 9.184, 20.302], [7.987, -0.314, 23.942], [6.07, 4.093, 16.606], [9.687, -0.135, 20.469], [7.987, 1.159, 22.552], [2.736, 1.206, 19.142], [9.738, 7.523, 22.842], [9.738, 3.641, 24.315], [7.987, 4.936, 23.947], [2.739, 2.268, 22.844], [6.238, 3.64, 24.318], [11.314, 2.659, 18.708], [8.01, 3.966, 20.145], [11.496, 3.992, 20.208], [9.72, 7.82, 20.7], [4.508, 7.83, 18.83], [10.124, 6.687, 16.826], [11.629, 5.345, 18.427], [2.737, 3.638, 24.315], [11.488, 6.404, 22.549], [4.446, 2.624, 18.757], [9.74, 6.083, 24.369], [8.006, 7.817, 18.789], [9.738, 2.273, 22.841], [4.487, 6.402, 22.556], [2.927, 9.169, 14.638], [6.236, 7.521, 22.846], [9.739, 6.668, 18.879], [9.738, 8.891, 24.317], [2.736, 8.888, 24.312], [2.706, 2.579, 20.666], [4.487, 1.152, 22.554], [2.692, 5.095, 20.446], [6.272, -0.231, 20.457], [6.235, 6.081, 24.374], [4.499, 4.01, 20.225], [11.488, 1.155, 22.554], [2.652, 1.572, 17.128], [6.318, 2.562, 20.59], [2.825, 6.61, 19.004], [6.237, 2.272, 22.844], [6.217, 6.598, 18.942], [12.904, 4.017, 16.445], [4.481, 9.182, 20.297], [4.487, 4.932, 23.947], [7.987, 3.687, 22.36], [6.237, 0.832, 24.37], [6.239, 8.89, 24.319], [6.153, 1.228, 18.977], [9.736, 0.833, 24.367], [11.485, 8.932, 22.359], [11.737, 1.653, 14.818], [7.984, 9.182, 20.26], [11.488, 3.681, 22.358], [2.737, 0.83, 24.373], [2.763, 7.777, 20.724], [4.25, 3.092, 16.649], [6.219, 7.129, 16.949], [11.487, 4.934, 23.941], [10.31, 4.037, 16.279], [2.738, 7.518, 22.841], [4.49, 3.68, 22.362], [4.424, 0.112, 18.846], [11.513, 5.555, 16.4], [5.927, 0.373, 14.196], [8.019, 5.298, 18.379], [7.9, 4.024, 16.578], [9.978, 1.252, 17.018], [4.928, 6.957, 14.534], [5.973, 1.324, 16.996], [8.1, 2.591, 15.513], [6.308, 5.072, 20.368], [11.431, 0.182, 18.866], [4.22, 2.31, 14.952], [7.451, 0.493, 15.768], [10.324, 5.617, 11.78], [2.726, 6.932, 16.869], [11.5, 7.824, 18.856], [8.19, 2.778, 18.456], [9.767, 5.1, 20.279], [3.16, 7.437, 15.086], [11.478, 2.332, 16.436], [9.737, 1.242, 19.0], [6.772, 7.081, 15.254], [4.498, 5.301, 18.618], [9.658, 2.497, 20.613], [3.177, 0.965, 13.794], [8.048, 0.213, 18.661]]}, "notes_on_the_results": {"known_limit": "Where our DFT code holds a lanthanide's 4f shell in the core, it uses pslibrary's PAW files with an added f projector. That projector was set by agreement with VASP, so a repeat in VASP isn't wholly independent. "}, "run_times": ["melt and quench of 2 cells with the learned potential PET-MAD, 64 runs (170 atoms): 2,599 to 6,915 s each on 4 vCPUs (AMD EPYC, Intel Xeon).", "r²SCAN relaxation in our DFT code, 128 runs (170 atoms): 125 to 1,267 s each on 16 vCPUs (AMD EPYC, Intel Xeon).", "HSE06 single point in our DFT code, 4 runs (170 atoms): 543 to 1,200 s each on 16 vCPUs (AMD EPYC, Intel Xeon)."]}